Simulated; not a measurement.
{"material": "amorphous SiO₂/largely crystalline HfO₂ with an oxide layer of 75% Ga and 25% C", "family": "dipole layers between amorphous silica and largely crystalline hafnia", "design": {"dopant": "C", "codopant": "Ga", "share": 75}, "added_cations_1e14_per_cm2": {"C": 1.81, "Ga": 5.44}, "method": "Learned potentials made this structure. NEP89 quenched the two films, and PET-MAD relaxed them, and then, with every mass set to 25 u, melted the middle of the stack at 5000 K, held it at 3200 K for 4.5 ps, cooled it to 1400 K in 9 ps and then to 100 K, and relaxed it. r²SCAN at 500 eV (PAW, Γ point, dipole correction) then relaxed it for up to 12 steps, towards 0.12 eV/Å. Atoms tagged 0 stayed where the potentials put them, and those tagged 2 moved as one body. The undoped stacks' and crystalline oxides' values were calculated beforehand in the DFT code, with the same PAW files. A threshold shift is the vacuum step of a blank, which is the same stack with a layer of HfO₂, less this stack's. In trials with C alone, no chain of bonds joined the silica to the hafnia in 12 of 16 cells. The shift of such a cell is that of two separate faces with the oxide between them, and not of a bonded gate stack. About half of the carbon was free CO₂.", "check_against_measurements": "This method missed its check: for six elements, differences between mean shifts were 0.32 V off, where 0.25 was allowed and predicting no change gives 0.44. That supports a large change's direction, and not its size. The other quantities are unchecked. No measured shift was compared for C. No measured shift was compared for Ga.", "limits": "There is no silicon channel, gate metal or fixed charge, and the layer was put at the interface by hand. The potentials have no explicit long-range electrostatics. PET-MAD's energies favour large dipoles more than r²SCAN's do, so it probably exaggerates differences between layers. The slab's free faces can set its gap. The melt's height is fixed by an assumed volume for each oxide, which the added thickness mostly repeats.", "note": "This is one small glass. Its step scatters from glass to glass by 0.6 to 1.2 V, depending on the layer, so only the mean of many is a prediction. A state's shares are as the DFT code divides it among the atoms, and another division would give other shares.", "zero_of_the_shifts": "The blank only adds HfO₂ to HfO₂, which should shift nothing, yet its vacuum step lies 0.26 ± 0.05 V from that of the stack with no layer, for an unknown cause. So the zero of these shifts is unsure by about that much, and those from the blank were mostly more negative than the measured ones.", "threshold_shift_of_all_cells_V": {"mean": 0.051, "standard_error": 0.082, "cells": 126, "mean_from_the_stack_with_no_layer": 0.314}, "r2SCAN": {"vacuum_step_hafnia_less_silica_eV": -1.876, "slab_gap_eV": 3.636, "highest_filled_state_shares": {"O": 0.94, "Si": 0.01, "Hf": 0.01, "Ga": 0.04, "C": 0.0}, "lowest_empty_state_shares": {"O": 0.43, "Si": 0.0, "Hf": 0.52, "Ga": 0.03, "C": 0.01}, "threshold_shift_V": 0.25, "largest_force_left_eV_per_angstrom": 0.116, "dopants": {"C": {"effective_coordination_number": 2.98, "oxygen_bond_angstrom": 1.283, "share_of_its_oxygens_on_Si": 0.17, "share_of_its_oxygens_on_Hf": 0.33}, "Ga": {"effective_coordination_number": 3.93, "oxygen_bond_angstrom": 1.854, "share_of_its_oxygens_on_Si": 0.33, "share_of_its_oxygens_on_Hf": 0.5}}, "Si_O_Si_bridges": 44, "oxygens_on_one_Si": 8, "O_O_bonds": 0}, "structure_from_the_learned_potentials": {"cell_angstrom": [10.5, 10.5, 29.0], "elements": "O Si O O O O O O O O O O O Si Si Si O O Si Si O O O O Si Si O Si Si O Si O Si O O O O Si O Si Si O O O Si O O O O O Si O O O O O O O Si O Si O Si O O Si Si Si Si O O O O Hf O O O Hf O O O Hf O O Hf O O Hf Hf O O Hf O O O O Hf O O O O Hf Hf O Hf O Hf Hf O Hf O O O Hf O O Hf O O Hf O O O Hf Hf O Hf O O O O Hf Hf O O Hf O O O O O Hf O O Ga O O O O Ga O O O O O C Ga O O O Ga Ga C O Ga", "tags": "100110001110111100110010000011100110110001111101011010011110000111001100121121222111221122211111122121222221211212221121221121112212211221112221111111111111111111111", "positions_angstrom": [[6.495, 8.734, 13.239], [8.002, 7.991, 6.117], [7.133, 3.147, 7.488], [7.895, 6.6, 9.585], [1.108, 5.604, 10.682], [8.863, 3.274, 5.58], [6.727, 7.056, 5.73], [1.797, 2.548, 8.566], [10.497, 7.291, 12.585], [0.113, 1.494, 15.227], [3.274, 6.888, 10.822], [3.029, 1.208, 6.652], [10.496, 9.874, 11.966], [5.97, 9.948, 12.283], [9.63, 3.256, 11.903], [5.151, 4.891, 14.318], [7.755, 9.486, 5.455], [6.931, 1.698, 5.231], [4.826, 4.408, 11.385], [2.591, 8.321, 11.074], [6.109, 5.636, 7.863], [7.339, 0.576, 7.591], [10.471, 2.752, 10.617], [2.779, 5.827, 8.468], [5.842, 5.8, 6.276], [6.678, 1.872, 8.358], [9.803, 2.257, 8.035], [6.895, 0.259, 6.032], [4.868, 9.146, 9.599], [1.336, 5.115, 13.354], [0.455, 5.768, 12.183], [10.271, 7.116, 8.248], [10.006, 3.238, 6.717], [1.273, 8.514, 10.152], [5.453, 2.925, 11.566], [5.298, 10.439, 6.034], [5.848, 5.342, 10.526], [6.837, 2.105, 11.436], [10.113, 4.796, 7.163], [2.876, 5.554, 6.868], [8.895, 7.682, 8.906], [7.125, 1.86, 9.87], [8.084, 2.958, 11.919], [6.015, 9.709, 10.639], [0.637, 8.744, 12.976], [10.314, 2.44, 13.237], [8.03, 8.326, 7.701], [3.446, 4.313, 10.542], [1.516, 6.285, 6.284], [7.65, 8.32, 15.975], [0.087, 9.593, 10.369], [4.183, 9.732, 8.2], [6.918, 0.787, 12.36], [0.881, 2.665, 6.068], [4.234, 6.1, 6.145], [9.222, 8.887, 9.911], [0.536, 9.325, 14.45], [3.632, 9.401, 10.591], [2.606, 5.616, 10.068], [3.01, 3.944, 6.675], [10.464, 6.344, 6.824], [6.355, 4.455, 5.46], [4.367, 0.51, 7.238], [9.636, 4.841, 12.063], [0.419, 0.434, 9.544], [6.307, 6.321, 9.321], [2.219, 2.569, 6.987], [7.271, 3.165, 5.875], [0.384, 2.011, 9.229], [5.406, 7.668, 9.245], [9.401, 7.14, 5.818], [5.075, 1.674, 8.14], [3.013, 1.172, 15.28], [9.2, 10.167, 23.341], [2.358, 7.375, 17.997], [9.162, 2.278, 18.162], [5.699, 8.704, 21.948], [9.258, 6.285, 19.663], [2.199, 0.926, 21.761], [2.2, 3.452, 21.95], [7.45, 0.96, 23.717], [3.863, 9.075, 17.712], [2.221, 6.438, 15.58], [9.51, 6.093, 15.083], [7.448, 7.585, 22.238], [3.948, 6.211, 23.709], [4.948, 7.273, 17.568], [3.938, 2.335, 16.831], [2.2, 10.169, 23.343], [3.951, 9.019, 23.769], [9.198, 0.921, 21.758], [5.657, 0.753, 19.444], [7.352, 2.299, 20.142], [2.056, 2.283, 17.885], [1.914, 9.692, 16.773], [5.248, 9.238, 19.195], [7.211, 3.564, 18.535], [3.95, 0.961, 23.713], [2.2, 8.702, 21.95], [4.464, 5.01, 12.86], [5.7, 6.178, 21.756], [2.257, 6.09, 19.564], [3.949, 2.336, 22.242], [9.199, 3.447, 21.953], [5.7, 4.92, 23.338], [7.446, 3.771, 23.768], [3.948, 7.587, 22.24], [0.331, 3.42, 18.315], [7.448, 9.019, 23.765], [3.679, 5.947, 16.658], [3.936, 1.831, 20.173], [0.451, 3.768, 23.768], [3.123, 4.847, 18.248], [5.7, 10.17, 23.341], [9.201, 8.698, 21.95], [0.447, 6.209, 23.718], [9.044, 0.943, 19.621], [4.14, 0.589, 17.863], [9.203, 6.17, 21.757], [2.2, 1.023, 19.578], [2.194, 6.175, 21.759], [3.95, 3.77, 23.768], [0.389, 7.485, 19.856], [0.829, 8.832, 18.194], [0.449, 7.582, 22.243], [6.291, 5.207, 19.03], [5.755, 7.061, 19.445], [0.281, 4.342, 16.531], [0.45, 9.018, 23.769], [7.449, 6.212, 23.709], [2.51, 9.583, 19.266], [2.199, 4.919, 23.341], [7.448, 2.334, 22.243], [7.643, 7.437, 20.122], [5.603, 2.488, 18.055], [0.45, 2.333, 22.242], [5.699, 3.453, 21.947], [8.389, 6.866, 17.536], [7.482, 10.482, 19.06], [0.522, 2.203, 20.114], [5.702, 0.927, 21.761], [9.2, 4.918, 23.342], [0.447, 0.958, 23.713], [3.917, 7.088, 20.199], [0.751, 5.548, 15.029], [5.554, 1.675, 15.486], [4.566, 10.448, 12.931], [7.576, 3.854, 16.518], [6.501, 4.092, 14.064], [6.048, 8.1, 14.892], [2.226, 8.571, 12.624], [5.273, 6.387, 15.023], [8.967, 4.726, 18.487], [4.256, 4.187, 15.605], [0.586, 4.949, 19.643], [9.813, 1.954, 14.353], [1.439, 0.151, 15.284], [0.15, 10.381, 19.16], [9.532, 8.694, 17.106], [4.803, 9.252, 15.72], [8.947, 5.111, 16.453], [7.003, 2.753, 15.143], [8.508, 7.977, 16.833], [8.566, 1.947, 14.559], [4.561, 0.302, 14.674]]}, "structure_after_r2SCAN": {"cell_angstrom": [10.5, 10.5, 29.0], "elements": "O Si O O O O O O O O O O O Si Si Si O O Si Si O O O O Si Si O Si Si O Si O Si O O O O Si O Si Si O O O Si O O O O O Si O O O O O O O Si O Si O Si O O Si Si Si Si O O O O Hf O O O Hf O O O Hf O O Hf O O Hf Hf O O Hf O O O O Hf O O O O Hf Hf O Hf O Hf Hf O Hf O O O Hf O O Hf O O Hf O O O Hf Hf O Hf O O O O Hf Hf O O Hf O O O O O Hf O O Ga O O O O Ga O O O O O C Ga O O O Ga Ga C O Ga", "tags": "100110001110111100110010000011100110110001111101011010011110000111001100121121222111221122211111122121222221211212221121221121112212211221112221111111111111111111111", "positions_angstrom": [[6.669, 8.824, 13.095], [8.002, 7.991, 6.117], [7.133, 3.147, 7.488], [7.912, 6.594, 9.586], [1.102, 5.687, 10.633], [8.863, 3.274, 5.58], [6.727, 7.056, 5.73], [1.797, 2.548, 8.566], [10.563, 7.404, 12.566], [0.354, 1.678, 15.141], [3.296, 6.926, 10.804], [3.029, 1.208, 6.652], [10.539, 9.945, 11.939], [6.106, 10.03, 12.164], [9.682, 3.366, 11.864], [5.388, 5.123, 14.227], [7.755, 9.486, 5.455], [6.931, 1.698, 5.231], [4.847, 4.46, 11.389], [2.651, 8.377, 11.05], [6.109, 5.636, 7.863], [7.339, 0.576, 7.591], [10.494, 2.85, 10.573], [2.779, 5.827, 8.468], [5.842, 5.8, 6.276], [6.678, 1.872, 8.358], [9.803, 2.257, 8.035], [6.895, 0.259, 6.032], [4.93, 9.177, 9.57], [1.483, 5.265, 13.262], [0.511, 5.882, 12.152], [10.271, 7.116, 8.248], [10.006, 3.238, 6.717], [1.343, 8.597, 10.121], [5.486, 2.981, 11.606], [5.298, 10.439, 6.034], [5.861, 5.347, 10.493], [6.893, 2.208, 11.416], [10.113, 4.796, 7.163], [2.876, 5.554, 6.868], [8.895, 7.682, 8.906], [7.148, 1.954, 9.855], [8.132, 3.078, 11.896], [6.113, 9.81, 10.522], [0.713, 8.859, 12.963], [10.421, 2.56, 13.161], [8.03, 8.326, 7.701], [3.44, 4.354, 10.591], [1.516, 6.285, 6.284], [7.939, 8.69, 15.818], [0.11, 9.621, 10.353], [4.183, 9.732, 8.2], [7.045, 0.868, 12.293], [0.881, 2.665, 6.068], [4.234, 6.1, 6.145], [9.258, 8.872, 9.918], [0.697, 9.524, 14.409], [3.738, 9.426, 10.609], [2.618, 5.653, 10.067], [3.01, 3.944, 6.675], [10.464, 6.344, 6.824], [6.355, 4.455, 5.46], [4.367, 0.51, 7.238], [9.698, 4.941, 12.105], [0.395, 0.472, 9.537], [6.328, 6.332, 9.306], [2.219, 2.569, 6.987], [7.271, 3.165, 5.875], [0.383, 2.04, 9.221], [5.45, 7.69, 9.243], [9.401, 7.14, 5.818], [5.075, 1.674, 8.14], [3.263, 1.414, 15.119], [9.519, 10.5, 23.166], [2.66, 7.673, 17.819], [9.482, 2.631, 18.019], [6.019, 9.037, 21.773], [9.554, 6.638, 19.471], [2.519, 1.26, 21.586], [2.52, 3.785, 21.774], [7.77, 1.294, 23.542], [4.171, 9.358, 17.578], [2.547, 6.68, 15.401], [9.857, 6.504, 15.119], [7.768, 7.918, 22.062], [4.267, 6.544, 23.534], [5.26, 7.558, 17.417], [4.214, 2.581, 16.65], [2.519, 10.502, 23.167], [4.27, 9.352, 23.594], [9.517, 1.254, 21.583], [5.967, 1.07, 19.271], [7.67, 2.628, 19.972], [2.363, 2.582, 17.716], [2.246, 9.95, 16.603], [5.574, 9.553, 19.041], [7.512, 3.864, 18.352], [4.269, 1.294, 23.538], [2.519, 9.035, 21.775], [4.568, 5.143, 12.844], [6.02, 6.511, 21.581], [2.562, 6.427, 19.411], [4.269, 2.669, 22.067], [9.519, 3.78, 21.778], [6.019, 5.254, 23.163], [7.766, 4.104, 23.593], [4.268, 7.92, 22.064], [0.664, 3.742, 18.167], [7.768, 9.352, 23.589], [3.967, 6.235, 16.54], [4.253, 2.161, 20.0], [0.77, 4.101, 23.593], [3.388, 5.149, 18.135], [6.02, 10.503, 23.166], [9.521, 9.031, 21.775], [0.766, 6.542, 23.543], [9.357, 1.271, 19.44], [4.418, 0.881, 17.742], [9.522, 6.504, 21.582], [2.523, 1.329, 19.402], [2.513, 6.508, 21.584], [4.27, 4.104, 23.592], [0.687, 7.826, 19.686], [1.122, 9.152, 18.023], [0.768, 7.915, 22.068], [6.629, 5.503, 18.904], [6.087, 7.371, 19.278], [0.573, 4.547, 16.33], [0.77, 9.351, 23.594], [7.768, 6.545, 23.534], [2.795, 9.876, 19.113], [2.519, 5.252, 23.166], [7.768, 2.667, 22.068], [7.955, 7.781, 19.977], [5.92, 2.776, 17.859], [0.769, 2.666, 22.067], [6.019, 3.786, 21.772], [8.498, 7.224, 17.435], [7.8, 10.831, 18.856], [0.858, 2.542, 19.946], [6.022, 1.26, 21.585], [9.519, 5.252, 23.166], [0.767, 1.292, 23.538], [4.236, 7.422, 20.017], [1.047, 5.803, 14.936], [5.795, 1.92, 15.31], [4.706, 10.536, 12.822], [7.858, 4.128, 16.333], [6.742, 4.348, 13.93], [6.324, 8.332, 14.813], [2.291, 8.65, 12.591], [5.541, 6.618, 14.916], [9.273, 5.073, 18.28], [4.531, 4.434, 15.536], [0.864, 5.311, 19.46], [9.994, 2.083, 14.304], [1.699, 0.362, 15.12], [0.472, 10.746, 18.936], [9.797, 8.951, 17.031], [5.09, 9.517, 15.607], [9.233, 5.368, 16.322], [7.252, 2.995, 14.989], [8.731, 8.296, 16.729], [8.759, 2.017, 14.576], [4.809, 0.533, 14.523]]}, "run_times": ["melt and quench of 2 cells with the learned potential PET-MAD, 64 runs (165 atoms): 2,053 to 5,381 s each on 4 vCPUs (AMD EPYC, Intel Xeon).", "r²SCAN relaxation, 126 runs (165 atoms): 139 to 1,157 s each on 16 vCPUs (AMD EPYC, Intel Xeon).", "HSE06 single point, 4 runs (165 atoms): 400 to 751 s each on 16 vCPUs (AMD EPYC, Intel Xeon)."]}